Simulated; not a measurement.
{"formula": "Sc8RuCu2", "space_group": "C2/m", "property": "relaxed structure and formation energy", "method": {"name": "r²SCAN", "program": "dft", "known_error": "On alloys and other crystals with few anions or none in our tests, it missed measured formation enthalpies by 0.05 eV per atom and volumes by 1.5% on average. Its competing phases and elements may have used any of our builds. Put on one zero, their energies agreed within 0.13 meV per atom in nine of ten, but about one magnetic run in fifty ended in another state."}, "notes": ["A learned potential took the relaxation's first steps, and DFT finished it. No distortion of lower symmetry was looked for, except any that an order of spins or orbitals brings, so the crystal may be unstable against one.", "The hull is built from a list of measured and predicted phases of these elements, in the same method. Most of those were relaxed by a learned potential and then loosely by DFT, which in a few left the potential's cell as it was.", "In our tests the cohesive energies of 22 transition metals missed by 0.4 eV per atom on average, and a compound carries its elements' errors in proportion.", "The states at the Fermi level are averaged over about 0.1 eV.", "A label such as Sc1 counts that element's sites, in the structure's order.", "The formation energy is relative to hcp Sc (ferromagnetic in r²SCAN, unlike the real metal; the moments lower that metal by about 40 meV per Sc atom), hcp Ru and fcc Cu.", "Our list of phases has no other structure of this formula, so none was compared."], "values": {"formation_energy_eV_per_atom": -0.262, "energy_above_hull_meV_per_atom": 0, "cohesive_energy_eV_per_atom": 4.47, "band_gap_eV": 0.0, "states_at_fermi_level_per_eV_per_atom": 0.43, "unenhanced_sommerfeld_coefficient_mJ_per_K2_per_mol_of_atoms": 1.0, "density_g_per_cm3": 4.39, "volume_Å3_per_atom": 20.22, "magnetic_order": "none", "dimensions_of_bonding": 3, "is_polar": false, "nearest_neighbours_Å": {"Sc–Cu": 2.57, "Sc–Ru": 2.68}, "neighbours": {"Sc1": "1 Ru at 2.68 Å, 2 Cu at 2.95 Å and 10 Sc at 3.12 to 3.62 Å", "Sc2": "3 Cu (1 at 2.57 and 2 at 2.96 Å), 1 Ru at 2.73 Å and 9 Sc at 3.10 to 3.51 Å", "Sc3": "3 Cu (1 at 2.57 and 2 at 3.11 Å) and 10 Sc at 3.10 to 3.46 Å", "Sc4": "1 Cu at 2.63 Å, 2 Ru at 2.82 Å and 10 Sc at 3.04 to 3.62 Å", "Ru": "8 Sc (2 at 2.68, 2 at 2.73 and 4 at 2.82 Å) [cube]", "Cu": "9 Sc at 2.57 to 3.11 Å"}, "lowest_mixture_of_other_formulas": [{"formula": "Sc2Cu", "space_group": "Pnma", "share_of_atoms": 0.545, "formation_energy_eV_per_atom": -0.205, "structure_is_by_analogy": true}, {"formula": "Sc11Ru4", "space_group": "Fm-3m", "share_of_atoms": 0.341, "formation_energy_eV_per_atom": -0.411, "structure_is_from": "the Materials Project"}, {"formula": "Sc", "share_of_atoms": 0.114}], "energy_above_that_mixture_meV_per_atom": -10}, "structure": {"cell": {"a": 15.824, "b": 4.756, "c": 6.267, "beta": 109.43}, "sites": [["Sc", "4i", 0.0955, 0, 0.4428], ["Sc", "4i", 0.1684, 0, 0.9721], ["Sc", "4i", 0.3068, 0, 0.6963], ["Sc", "4i", 0.4695, 0, 0.2056], ["Ru", "2a", 0, 0, 0], ["Cu", "4i", 0.3187, 0, 0.2975]], "relaxed_in": "r²SCAN", "before_relaxation": {"source": "a calculated one from the Open Quantum Materials Database", "space_group": "C2/m", "cell": {"a": 15.814, "b": 4.75, "c": 6.282, "beta": 109.17}, "sites": [["Sc", "4i", 0.0949, 0, 0.4433], ["Sc", "4i", 0.1676, 0, 0.9712], ["Sc", "4i", 0.3064, 0, 0.6973], ["Sc", "4i", 0.4701, 0, 0.207], ["Ru", "2a", 0, 0, 0], ["Cu", "4i", 0.3183, 0, 0.2976]]}}, "notes_on_the_results": {"notes": ["The relaxed crystal is itself among the listed phases, one from OQMD.", "No lower state came from starting with parallel or opposed spins."]}, "run_times": {"relaxation_and_ground_state": ["The learned potential PET-MAD, first guess at the structure, which DFT may not use (11 atoms): 12 s on 4 vCPUs (AMD EPYC).", "r²SCAN single point, 4 runs (11 atoms): from 16 s (144 k-points, light settings) to 37 s (48 k-points, spin-polarised) on 4 vCPUs (AMD EPYC), summing to 1.7 min.", "r²SCAN single point, 9 runs: from 12 s (11 atoms, 144 k-points, spin-polarised, light settings) to 51 s (22 atoms, 96 k-points, spin-polarised, light settings) on 16 vCPUs (AMD EPYC), summing to 4.0 min.", "r²SCAN relaxation (11 atoms, 200 k-points, 5 steps): 17 s on 16 vCPUs (AMD EPYC).", "r²SCAN single point with band energies (11 atoms, 200 k-points, bands at 338 k-points): 24 s on 16 vCPUs (AMD EPYC).", "Together these used 83 vCPU-minutes."]}}